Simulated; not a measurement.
{"formula": "Sn2SeS3", "space_group": "Pmn2_1", "property": "band gap", "method": {"name": "HSE06, without phonons or spin–orbit coupling, but for the values that name the coupling", "program": "dft", "known_error": "In our tests on 150 semiconductors to which it gave 1 to 4 eV, HSE06 missed the measured gap by 0.3 eV on average, and was up to about 1 eV too narrow in ionic ones."}, "notes": ["The change that spin–orbit coupling makes to the gap is from HSE06 made self-consistent with it.", "Coordinates of k are in the reciprocal axes of the conventional cell."], "structure": {"cell": {"a": 3.703, "b": 6.406, "c": 12.147}, "sites": [["Sn", "2a", 0, 0.0821, 0], ["Sn", "2a", 0, 0.4149, 0.4991], ["Se", "2a", 0, 0.4177, 0.1318], ["S", "2a", 0, 0.0842, 0.6188], ["S", "2a", 0, 0.7508, 0.8792], ["S", "2a", 0, 0.7502, 0.3798]], "relaxed_in": "r²SCAN+rVV10", "starting_structure": "a calculated one from the Open Quantum Materials Database"}, "values": {"band_gap_eV": 1.62, "gap_type": "indirect", "valence_top_at": "zone-boundary point k = (0, 0.5, 0)", "conduction_bottom_at": "zone-boundary point k = (0.5, 0.5, 0)", "least_direct_gap_eV": 1.69, "least_direct_gap_at": "Γ", "band_gap_with_spin_orbit_eV": 1.61, "least_direct_gap_with_spin_orbit_eV": 1.66}, "ground_state": {"method": "r²SCAN+rVV10", "program": "dft", "energy_above_hull_meV_per_atom": 7, "band_gap_eV": 1.17, "band_gap_with_spin_orbit_eV": 1.16, "magnetic_order": "none"}, "run_times": {"this_property": ["HSE06 single point with band energies, 2 runs (12 atoms): 17 s (18 k-points, bands at 3 k-points) and 39 s (64 k-points, bands at 2 k-points) on 16 vCPUs (AMD EPYC).", "HSE06+SOC single point with band energies (12 atoms, 18 k-points, bands at 3 k-points): 2.0 min on 16 vCPUs (AMD EPYC).", "Together these used 47 vCPU-minutes."]}}